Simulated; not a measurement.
{"formula": "SmCoIn5", "space_group": "P4/mmm", "property": "plasma frequency and Fermi velocity", "method": {"name": "r²SCAN", "program": "Our DFT code and BoltzTraP2 26.3.1", "known_error": "In our tests on 28 metals, its plasma frequencies missed the measured ones by 13% in the median and were mostly too high, most of all in the magnets Fe and FeSn, at 1.7 and 2.6 times the measured."}, "notes": ["BoltzTraP2 interpolated the bands from 792 irreducible k-points. The sums over the Fermi surface are at 300 K, without spin–orbit coupling. The plasma frequency is Drude's, unscreened. All electrons are taken to have one mean free path λ, which isn't calculated. Correlations that make electrons heavier are left out.", "The remaining notes are on the crystal's structure and ground state.", "Sm is calculated as trivalent, with its 4f electrons held in the core, so their moment and levels are left out. Its PAW file is pslibrary's, regenerated with an added f projector that was set by agreement with VASP.", "r²SCAN puts the magnetic metals Cr, Fe and Co too low in energy beside many of their compounds, so one that has been made can seem unstable, most of all where that element is among its competing phases."], "structure": {"cell": {"a": 4.564, "c": 7.507}, "sites": [["Sm", "1a", 0, 0, 0], ["Co", "1b", 0, 0, 0.5], ["In", "1c", 0.5, 0.5, 0], ["In", "4i", 0, 0.5, 0.3096]], "relaxed_in": "r²SCAN", "starting_structure": "a calculated one from the Open Quantum Materials Database"}, "values": {"plasma_frequency_eV": 4.39, "rms_fermi_velocity_1e5_m_per_s": 7.44, "resistivity_times_mean_free_path_1e-16_ohm_m2": 19.4, "lowest_plasma_frequency_eV": 3.42, "highest_plasma_frequency_eV": 4.81, "resistivity_times_mean_free_path_along_best_axis_1e-16_ohm_m2": 16.3, "resistivity_times_mean_free_path_along_worst_axis_1e-16_ohm_m2": 30.7}, "ground_state": {"method": "r²SCAN", "program": "our DFT code", "energy_above_hull_meV_per_atom": 1, "magnetic_order_without_4f_moments": "none"}, "notes_on_the_results": {"notes": ["The plasma frequency is 4.81 eV in the ab plane and 3.42 along c, with a root mean square of 4.39. On their own k-mesh, these sums have 0.30 states per eV and atom at the Fermi level.", "The resistivity times λ is 16.3 × 10⁻¹⁶ Ω m² in the ab plane and 30.7 along c, with a harmonic mean of 19.4."]}, "run_times": {"this_property": ["Our DFT code, r²SCAN single point with band energies, 2 runs (7 atoms, 294 k-points): 12 s (bands at 60 k-points) and 18 s (bands at 129 k-points) on 4 vCPUs (AMD EPYC).", "Our DFT code, r²SCAN single point with band energies, 5 runs (7 atoms, 294 k-points): from 9 s (bands at 320 k-points) to 21 s (bands at 792 k-points) on 16 vCPUs (AMD EPYC), summing to 62 s.", "BoltzTraP2, band interpolation and Boltzmann transport, 4 runs (7 atoms, 5 bands): from 8 s (60 irreducible k-points) to 11 s (792 irreducible k-points) on 4 vCPUs (AMD EPYC), summing to 37 s.", "Together these used 21 vCPU-minutes."]}}